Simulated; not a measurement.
{"formula": "FeS", "space_group": "P-62c", "property": "refractive index and optical absorption", "method": {"name": "r²SCAN by independent particles, moved to HSE06's gap, without excitons, local fields, phonons or spin–orbit coupling", "program": "dft", "known_error": "We have no test on magnets, and in our tests on 54 other crystals with direct gaps over 1.2 eV, it missed the refractive index measured below the gap by 3% on average."}, "notes": ["HSE06 can open a false gap in a magnetic chalcogenide, pnictide or intermetallic compound of V, Cr, Fe, Co or Ni that is really a metal, or make a real gap far too wide: in one of our tests three times the measured one.", "The onsets share the error of HSE06's gap. In our tests on 44 magnetic insulators of 3d metals, HSE06 missed the measured gap, mostly an edge of absorption, by 0.7 eV on average, and was usually too wide.", "Coordinates of k are in the reciprocal axes of the conventional cell.", "The remaining notes are on the crystal's structure and ground state.", "A real form can lie above another if it is made at high pressure or temperature. DFT can also misrank two forms, as r²SCAN puts rutile above anatase, and hcp Co above bcc.", "r²SCAN's large moments can open a gap in a chalcogenide or pnictide of Fe, Co or Ni that is really a metal, as FeSe is, though a real gap may also be over twice as wide.", "r²SCAN can choose the wrong magnetic order, or give one to a crystal that really has none."], "caution": "Some of these results are doubtful; see the notes after them.", "structure": {"cell": {"a": 5.944, "c": 11.819}, "sites": [["Fe", "12i", 0.0733, 0.3978, 0.1219], ["S", "2a", 0, 0, 0], ["S", "4f", "1/3", "2/3", 0.5251], ["S", "6h", 0.3346, 0.3347, 0.25]], "relaxed_in": "r²SCAN", "starting_structure": "a measured one from the Crystallography Open Database"}, "values": {"refractive_index_at_long_wavelengths": 3.43, "electronic_permittivity": 11.8, "refractive_index_at_589_nm": 4.18, "refractive_index_at_589_nm_by_polarisation": {"across c": 4.23, "along c": 4.08}, "birefringence_at_long_wavelengths": 0.039, "birefringence_at_589_nm": 0.146, "abbe_number": null, "onset_of_direct_absorption_at_1_per_μm_eV": 2.36, "onset_above_band_gap_eV": 0.02, "onset_of_direct_absorption_at_10_per_μm_eV": 2.37, "direct_absorption_at_589_nm_per_μm": 0, "efficiency_of_an_ideal_solar_cell_0.5_μm_thick_by_direct_absorption_percent": 15.2}, "ground_state": {"method": "r²SCAN", "program": "dft", "energy_above_hull_meV_per_atom": 41, "magnetic_order": "antiferromagnetic"}, "notes_on_the_results": {"notes": ["Every transition is moved up by 1.41 eV, which makes the least direct gap 2.36 eV, as in HSE06. That is also its band gap, to within 0.02 eV.", "The transition across r²SCAN's least direct gap, at a point near k = (0.44, 0.11, 0.27), is weak: its Kane energy 2|p|²/m is 0.05 eV, as a mean over polarisations (0.04 across c and 0.07 along c). That is summed over the 2 transitions within about 0.03 eV of the lowest. No transition at that point up to 3.0 eV higher has a mean Kane energy of 1 eV. But absorption is strong just above that gap, so the transition across the least direct gap doesn't describe the edge.", "Up to 9 eV, the mean ε₂, smoothed by 0.1 eV, has a peak of 19 at 3.2 eV.", "The mean index rises by 1.2249 from 656 to 486 nm, for an Abbe number of 2.6, which doesn't count, since the crystal absorbs at or near those wavelengths.", "Sunlight (AM1.5G) offers 8.3 mA/cm² above the band gap of 2.34 eV, of which a film 500 nm thick on a mirror, with no reflection at its front, absorbs 8.1. With only the radiative loss of a perfect absorber with that gap, a film's efficiency would be 15.2%. That is as uncertain as the absorption near the edge.", "The shift exceeds the gap that it corrects, so the strength of the absorption near the edge is uncertain. Where that absorption is strong, the index is uncertain too, even at long wavelengths. In a magnet one shift for all transitions is crude, and those within an ion's own shell, which colour many such crystals, are missing.", "The remaining notes are on the crystal's structure and ground state.", "The crystal lies 41 meV per atom above another structure of this formula, a measured one (COD 4124261) in space group P4/nmm."]}, "run_times": {"this_property": ["HSE06 single point with band energies (24 atoms, 32 k-points, bands at 4 k-points, spin-polarised): 4.1 min on 16 vCPUs (AMD EPYC).", "r²SCAN single point with independent-particle optics (24 atoms, 196 k-points, 268 bands, k·p interpolation between the k-points, spin-polarised): 2.8 min on 16 vCPUs (AMD EPYC).", "r²SCAN single point with independent-particle optics (24 atoms, 196 k-points, 1 k-point for the optics, 92 empty bands, spin-polarised): 90 s on 16 vCPUs (AMD EPYC).", "Together these used 2.2 vCPU-hours."]}}